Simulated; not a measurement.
{"formula": "RbPu2Cl5", "space_group": "I4/mcm", "property": "band gap", "method": {"name": "HSE06, without phonons or spin–orbit coupling", "program": "dft", "known_error": "We have no test on such magnets, and in our tests on four magnetic dioxides of actinides HSE06 missed the measured gap by 0.3 eV on average."}, "notes": ["HSE06 with spin–orbit coupling isn't set up here for magnets.", "Spin–orbit coupling, which is left out, splits a partly filled f shell, and may change this gap markedly.", "Coordinates of k are in the reciprocal axes of the conventional cell.", "The remaining notes are on the crystal's structure and ground state.", "A partly filled 5f shell has several states in r²SCAN, and a calculation can end in one that is up to 0.1 eV per atom above the lowest, with another gap and another ranking of the magnetic orders. In our tests, r²SCAN's volumes for metals with moments on plutonium ran from 6% too small to 10% too large. In our tests, r²SCAN put plutonium's dihalides, Pu₂Cl₅ and Pu₂Br₅ 50 to 150 meV per atom below mixtures of the metal and the trihalide. That is doubtful, since a study of the phase diagram of Pu and PuCl₃ found no lower chloride (Los Alamos report LADC-5728).", "The ground state's moments on plutonium are the spins alone, without the orbital moments that spin–orbit coupling brings. The real moments on plutonium, and their order, may be quite different, and in many such metals they vanish.", "DFT can miss strong correlation in the 5f bands of plutonium, so the real states at the Fermi level may be quite different.", "Without a U, r²SCAN+rVV10 can turn an insulating oxide or halide with moments into a metal.", "r²SCAN+rVV10 can give a metal moments that are too large, or that the real one lacks, and can choose the wrong order."], "caution": "Some of these results are doubtful; see the notes after them.", "structure": {"cell": {"a": 7.798, "c": 13.883}, "sites": [["Rb", "4a", 0, 0, 0.25], ["Pu", "8h", 0.1485, 0.6485, 0], ["Cl", "4c", 0, 0, 0], ["Cl", "16l", 0.1526, 0.6526, 0.3668]], "relaxed_in": "r²SCAN+rVV10", "starting_structure": "a calculated one from the Alexandria database"}, "values": {"band_gap_eV": 1.05, "gap_type": "direct", "valence_top_at": "zone-boundary point k = (0, 0, 1)", "conduction_bottom_at": "zone-boundary point k = (0, 0, 1)", "least_direct_gap_eV": 1.05, "band_gap_with_spin_orbit_eV": null}, "ground_state": {"method": "r²SCAN+rVV10", "program": "dft", "energy_above_hull_meV_per_atom": 0, "band_gap_eV": 0.0, "band_gap_with_spin_orbit_eV": 0.0, "magnetic_order": "ferromagnetic", "kind_of_order_is_decided_in_this_method": false}, "notes_on_the_results": {"notes": ["Both edges belong to the majority spin.", "The valence bands are as high at Γ, to within 0.01 eV.", "HSE06's state is the lower of two that were found with the d or f orbitals filled differently, by 14 meV per atom.", "The structure was relaxed as a metal's, since r²SCAN+rVV10 leaves it no gap.", "The remaining notes are on the crystal's structure and ground state.", "The magnetic order is undecided, since the lowest states are too close to rank with confidence."]}, "run_times": {"this_property": ["HSE06 single point with band energies (16 atoms, 32 k-points, bands at 3 k-points, spin-polarised): 12 min on 16 vCPUs (Intel Xeon).", "HSE06 single point with band energies (16 atoms, 32 k-points, bands at 3 k-points, spin-polarised): 3.0 min on 32 vCPUs (Intel Xeon).", "PBEsol+U single point, 2 runs (16 atoms, 2×2×2 k-mesh, spin-polarised): 22 to 24 s each on 4 vCPUs (Intel Xeon).", "PBEsol+U search for the lowest filling of the orbitals (16 atoms, 2×2×2 k-mesh, spin-polarised, light settings): 3.7 min on 4 vCPUs (Intel Xeon).", "Together these used 5.2 vCPU-hours."]}}